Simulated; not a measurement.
{"formula": "Na3Ho2ErS6", "space_group": "C2/m", "property": "orbital make-up of the electronic states", "method": {"name": "r²SCAN, with Löwdin's projections of the states", "program": "our DFT code", "known_error": "In our tests on 61 crystals, our DFT code and VASP agreed within 0.05 eV on a centre and 1 point on a share nine times in ten, but another choice of orbitals often changes a share by 10 to 60% of itself, and typically moves a centre by 0.1 eV, or by 0.3 for an early metal's d and 0.7 for a metal's p."}, "notes": ["Our DFT code projects the states on free atoms' orbitals, made orthogonal by Löwdin's method, and our own script averages over energy, so counts and shares are approximate.", "A shell's centre is the mean energy of the middle 80% of its filled states, over all its element's atoms, and its marks are the means around their 10% and 90% points. Its count includes its share of the bonds, so a formally empty shell has one too.", "Energies are from the valence-band top, and states are counted down to −17 eV. A shell may have gaps between its marks, so its centre is a mean and needn't be a level. Weight in a distant band can pull a mark far out, and the centre too.", "The shares of the highest filled and the lowest empty state are means over any states that are degenerate with them. Those within 0.3 eV can differ, since a flatter band nearby can outweigh that state.", "The rest of the states lies in shells that aren't named, such as most elements' outer s, or in no orbital, as between the atoms. Most metals' empty p shells aren't projected on, so their neighbours' counts and shares take in part of that weight.", "The d shells of Ho and Er are wide enough to take in part of the neighbours' states, so their weight in the filled states can be too high.", "The remaining notes are on the crystal's structure and ground state.", "Ho and Er are calculated as trivalent, with their 4f electrons held in the core, so those moments and levels are left out. Their PAW files are pslibrary's, regenerated with an added f projector that was set by agreement with VASP.", "The gap in r²SCAN is usually too narrow, but the 4f levels that are left out, above all Pr's and Tb's, can really lie inside a wide gap, and make the real one narrower still."], "values": {"filled_shells": {"Ho 5d": {"electrons_per_atom": 1.8, "centre_eV": null, "lower_mark_eV": null, "upper_mark_eV": -1.2}, "Er 5d": {"electrons_per_atom": 1.8, "centre_eV": null, "lower_mark_eV": null, "upper_mark_eV": -1.2}, "S 3p": {"electrons_per_atom": 4.9, "centre_eV": -1.59, "lower_mark_eV": -2.8, "upper_mark_eV": -0.5}}, "shares_within_0.3_eV_of_the_valence_band_top_percent": {"S 3p": 97, "Ho 5d": 1, "Er 5d": 1, "the rest": 2}, "shares_within_0.3_eV_of_the_conduction_band_bottom_percent": {"Ho 5d": 53, "Er 5d": 25, "S 3p": 9, "the rest": 12}, "shares_of_the_highest_filled_state_percent": {"S 3p": 99, "the rest": 1}, "shares_of_the_lowest_empty_state_percent": {"Ho 5d": 54, "Er 5d": 26, "S 3p": 8, "the rest": 12}}, "structure": {"cell": {"a": 6.829, "b": 11.83, "c": 6.993, "beta": 109}, "sites": [["Na", "2a", 0, 0, 0], ["Na", "4g", 0, 0.3333, 0], ["Ho", "4h", 0, 0.1666, 0.5], ["Er", "2d", 0, 0.5, 0.5], ["S", "4i", 0.2434, 0, 0.7269], ["S", "8j", 0.2418, 0.3339, 0.7269]], "relaxed_in": "r²SCAN", "starting_structure": "a calculated one from the Alexandria database"}, "ground_state": {"method": "r²SCAN", "program": "our DFT code", "energy_above_hull_meV_per_atom": 0, "magnetic_order_without_4f_moments": "none"}, "notes_on_the_results": {"notes": ["Part of Ho 5d lies far down, among the s bands, which pull its lower mark down to −11.3 eV, and can pull its centre too, which comes out at −3.08 eV, so neither is given as a value.", "Part of Er 5d lies far down, among the s bands, which pull its lower mark down to −11.3 eV, and can pull its centre too, which comes out at −3.11 eV, so neither is given as a value."]}, "run_times": {"this_property": ["Our DFT code, r²SCAN single point with density of states (12 atoms, 100 k-points, 900-point k-mesh for the density of states): 41 s on 16 vCPUs (Intel Xeon)."]}}